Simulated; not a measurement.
{"formula": "Sc4MnAl3", "space_group": "Pmmm", "property": "electric field gradients and quadrupole couplings", "method": {"name": "r²SCAN", "program": "dft", "known_error": "In our tests on 74 crystals, none a known magnet or with a U, 83 quadrupole couplings lay typically 10% from the measured ones, but small ones can be far off, and in four salts with nearly degenerate d orbitals Fe's Mössbauer splittings were mostly 1.6 to 3 times too large."}, "notes": ["The gradients are for atoms at rest. Vzz is the tensor's principal value of largest size. A coupling is the size of eQVzz/h, for the isotope's tabulated quadrupole moment Q (Stone, IAEA, INDC(NDS)-0833, 2021). A site's number counts its element's sites in the structure's order.", "The gradients are those of the magnetic state, whose order, uneven filling of the orbitals or slight distortion can give a site a gradient or an asymmetry that the structure's symmetry forbids. Where it makes a site's atoms differ, the largest is given. An NQR line leaves out the hyperfine field of that order, which would split it.", "The remaining notes are on the crystal's structure and ground state.", "r²SCAN can give a metal moments that are too large, or that the real one lacks, and can choose the wrong order."], "caution": "Some of these results are doubtful; see the notes after them.", "structure": {"cell": {"a": 3.373, "b": 4.789, "c": 9.571}, "sites": [["Sc", "1a", 0, 0, 0], ["Sc", "1c", 0, 0, 0.5], ["Sc", "2r", 0, 0.5, 0.247], ["Mn", "1f", 0.5, 0.5, 0], ["Al", "1h", 0.5, 0.5, 0.5], ["Al", "2s", 0.5, 0, 0.2477]], "relaxed_in": "r²SCAN", "starting_structure": "a calculated one from the Alexandria database"}, "values": {"sites": {"Sc1": {"Vzz_1e21_V_per_m2": -1.93, "asymmetry": 0.3, "isotope": "45Sc", "quadrupole_coupling_size_MHz": 10.2, "highest_NQR_line_MHz": 2.18}, "Sc2": {"Vzz_1e21_V_per_m2": 0.32, "asymmetry": 0.26, "isotope": "45Sc", "quadrupole_coupling_size_MHz": 1.72, "highest_NQR_line_MHz": 0.365}, "Sc3": {"Vzz_1e21_V_per_m2": -0.5, "asymmetry": 0.46, "isotope": "45Sc", "quadrupole_coupling_size_MHz": 2.68, "highest_NQR_line_MHz": 0.562}, "Mn": {"Vzz_1e21_V_per_m2": -1.48, "asymmetry": 0.11, "isotope": "55Mn", "quadrupole_coupling_size_MHz": 11.8, "highest_NQR_line_MHz": 3.54}, "Al1": {"Vzz_1e21_V_per_m2": 0.2, "asymmetry": 0.13, "Vzz_axis": "along a", "isotope": "27Al", "quadrupole_coupling_size_MHz": 0.711, "highest_NQR_line_MHz": 0.213}, "Al2": {"Vzz_1e21_V_per_m2": 0.17, "asymmetry": 0.46, "Vzz_axis": "along a", "isotope": "27Al", "quadrupole_coupling_size_MHz": 0.608, "highest_NQR_line_MHz": 0.176}}}, "ground_state": {"method": "r²SCAN", "program": "dft", "energy_above_hull_meV_per_atom": 33, "magnetic_order": "antiferromagnetic", "kind_of_order_is_decided_in_this_method": false}, "notes_on_the_results": {"notes": ["At Al1, a coarser mesh of k-points changes the gradient by 10%.", "At Al2, a coarser mesh of k-points changes the gradient by 7%.", "By Löwdin's projections, Al1's p orbital along the axis of Vzz holds 0.84 electrons, and the two across it 0.85 each on average; Al2's p orbital along the axis of Vzz holds 0.83 electrons, and the two across it 0.91 each on average. These counts move charge from anions to cations, so they compare only between sites with like neighbours, and to about 0.03 electron. In our tests an imbalance of under 0.2 electron followed the gradient poorly.", "At Sc1, Sc2, Sc3 and Mn, a coarser mesh of k-points may change the gradient by up to a quarter, or by 0.04 × 10²¹ V/m² where it is small.", "The remaining notes are on the crystal's structure and ground state.", "The magnetic order is undecided, since the lowest states are too close to rank with confidence."]}, "run_times": {"this_property": ["r²SCAN single point with electric field gradients, 2 runs (16 atoms, spin-polarised): 13 s (288 k-points) and 26 s (660 k-points) on 16 vCPUs (AMD EPYC).", "r²SCAN single point (16 atoms, 288 k-points, spin-polarised): 41 s on 16 vCPUs (Intel Xeon).", "Together these used 21 vCPU-minutes."]}}